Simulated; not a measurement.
{"formula": "Ca2CrH6", "space_group": "Fm-3m", "property": "relaxed structure and formation energy", "method": {"name": "r²SCAN", "program": "dft", "known_error": "On magnetic metals in our tests, it missed measured formation enthalpies by 0.08 eV per atom and volumes by 2% on average. Its competing phases and elements may have used any of our builds. Put on one zero, their energies agreed within 0.13 meV per atom in nine of ten, but about one magnetic run in fifty ended in another state."}, "notes": ["A learned potential took the relaxation's first steps, and DFT finished it. No distortion of lower symmetry was looked for, except any that an order of spins or orbitals brings, so the crystal may be unstable against one.", "The hull is built from a list of measured and predicted phases of these elements, in the same method. Most of those were relaxed by a learned potential and then loosely by DFT, which in a few left the potential's cell as it was.", "In our tests the cohesive energies of 22 transition metals missed by 0.4 eV per atom on average, and a compound carries its elements' errors in proportion.", "The formation energy leaves out zero-point energy, which matters with so much hydrogen.", "The formation energy is relative to fcc Ca, antiferromagnetic bcc Cr and H₂ molecules.", "Our list of phases has no other structure of this formula, so none was compared.", "r²SCAN can give a metal moments that are too large, or that the real one lacks, and can choose the wrong order.", "r²SCAN puts the magnetic metals Cr, Fe and Co too low in energy beside many of their compounds, so this crystal's energy above the hull may be too high."], "caution": "Some of these results are doubtful; see the notes after them.", "structure": {"cell": {"a": 7.189}, "sites": [["Ca", "8c", 0.25, 0.25, 0.25], ["Cr", "4a", 0, 0, 0], ["H", "24e", 0.2383, 0, 0]], "relaxed_in": "r²SCAN", "before_relaxation": {"source": "a calculated one, made by putting other elements into a structure from the Materials Project or the Crystallography Open Database and relaxing it with the learned potential PET-OMat", "space_group": "Fm-3m", "cell": {"a": 7.244}, "sites": [["Ca", "8c", 0.25, 0.25, 0.25], ["Cr", "4a", 0, 0, 0], ["H", "24e", 0.238, 0, 0]]}}, "values": {"formation_energy_eV_per_atom": -0.472, "energy_above_hull_meV_per_atom": 8, "cohesive_energy_eV_per_atom": 2.88, "band_gap_eV": 0.0, "states_at_fermi_level_per_eV_per_atom": 0.24, "unenhanced_sommerfeld_coefficient_mJ_per_K2_per_mol_of_atoms": 0.57, "density_g_per_cm3": 2.47, "volume_Å3_per_atom": 10.32, "magnetic_order": "ferromagnetic", "kind_of_order_is_decided_in_this_method": true, "net_moment_μB_per_formula_unit": 2.0, "dimensions_of_bonding": 3, "is_polar": false, "nearest_neighbours_Å": {"Cr–H": 1.71, "Ca–H": 2.54}, "neighbours": {"Ca": "12 H at 2.54 Å [CaH₁₂ cuboctahedron]", "Cr": "6 H at 1.71 Å [CrH₆ octahedron]", "H": "1 Cr at 1.71 Å and 4 Ca at 2.54 Å"}, "shortest_distances_of_other_pairs_Å": {"Ca–Cr": 3.11, "Ca–Ca": 3.59}, "lowest_mixture_of_other_formulas": [{"formula": "CaCrH5", "space_group": "Pnma", "share_of_atoms": 0.518, "formation_energy_eV_per_atom": -0.351, "structure_is_by_analogy": true}, {"formula": "CaH2", "space_group": "Pnma", "share_of_atoms": 0.444, "formation_energy_eV_per_atom": -0.673, "structure_is_from": "the Materials Project"}, {"formula": "Cr", "share_of_atoms": 0.037}], "energy_above_that_mixture_meV_per_atom": 8}, "notes_on_the_results": {"notes": ["The states at the Fermi level are averaged over about 0.1 eV. Its bands overlap so little that this average may be what gives it most of them, so they and the Sommerfeld coefficient are only rough.", "Through its 12 H, Ca shares faces with 6 Ca and 4 Cr, and corners with 12 Ca. Through its 6 H, Cr shares faces with 8 Ca.", "The relaxed crystal is itself among the listed phases, one from Alexandria.", "A distortion to a lower symmetry strains the crystal by up to 2.0% and shifts atoms by up to 0.04 Å, which is averaged out in the structure that is given.", "It has no gap, as the valence and conduction bands overlap, by at least 0.18 eV."]}, "run_times": {"relaxation_and_ground_state": ["r²SCAN single point, 11 runs: from 4 s (9 atoms, 8×8×8 k-mesh, spin-polarised, light settings) to 41 s (18 atoms, 512 k-points, spin-polarised) on 4 vCPUs, summing to 2.2 min.", "r²SCAN relaxation (9 atoms, 432 k-points, spin-polarised, 5 steps): 6 s on 4 vCPUs (Intel Xeon 6975P-C).", "r²SCAN relaxation (18 atoms, 490 k-points, spin-polarised, 6 steps): 4 s on one H100 GPU.", "r²SCAN single point, 2 runs (spin-polarised, light settings): 3 s (18 atoms, 256 k-points) and 9 s (36 atoms, 128 k-points) on 16 vCPUs (AMD EPYC).", "r²SCAN single point (36 atoms, 128 k-points, spin-polarised, light settings): 3 s on one H100 GPU.", "r²SCAN single point, 2 runs (18 atoms, spin-polarised, light settings): 9 s (216 k-points) and 10 s (256 k-points) on 4 vCPUs (Intel Xeon 6975P-C).", "r²SCAN relaxation, with its SCF unconverged (18 atoms, 216 k-points, spin-polarised, 1 step): 2.1 min on 4 vCPUs (Intel Xeon Platinum 8488C).", "r²SCAN relaxation (18 atoms, 216 k-points, spin-polarised, 7 steps): 29 s on one H100 GPU.", "r²SCAN relaxation (36 atoms, 121 k-points, spin-polarised, 5 steps): 1.9 min on 16 vCPUs (Intel Xeon).", "r²SCAN single point with band energies, 5 runs (9 atoms, 10×10×10 k-mesh, spin-polarised): from 10 s (bands at 7 k-points) to 38 s (bands at 215 k-points) on 4 vCPUs, summing to 2.1 min.", "Together these used 61 vCPU-minutes and 36 s of an H100."]}}